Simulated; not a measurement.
{"formula": "HfCl4", "space_group": "P2/c", "property": "electric field gradients and quadrupole couplings", "method": {"name": "r²SCAN+rVV10", "program": "dft", "known_error": "In our tests on 74 crystals, 83 quadrupole couplings of various elements lay typically 10% from the measured ones, and within 25% four times in five, though small ones can be far off."}, "notes": ["The gradients are for atoms at rest. Vzz is the tensor's principal value of largest size. A coupling is the size of eQVzz/h, for the isotope's tabulated quadrupole moment Q (Stone, IAEA, INDC(NDS)-0833, 2021). A site's number counts its element's sites in the structure's order.", "Spin–orbit coupling is left out, which can move the gradients at and beside Hf. In our tests it moved some heavy elements' by next to nothing, and Bi's in Bi₂Se₃ by over half.", "The remaining notes are on the crystal's structure and ground state.", "The gap of a halide in r²SCAN+rVV10 is typically 25 to 35% too narrow, by our tests."], "values": {"sites": {"Hf": {"Vzz_1e21_V_per_m2": -9.47, "asymmetry": 0.36, "isotope": "177Hf", "quadrupole_coupling_size_MHz": 771, "highest_NQR_line_MHz": 163}, "Cl1": {"Vzz_1e21_V_per_m2": -7.46, "asymmetry": 0.57, "Vzz_axis": "at 87° to its shortest bond (to Hf)", "isotope": "35Cl", "quadrupole_coupling_size_MHz": 14.7, "highest_NQR_line_MHz": 7.76}, "Cl2": {"Vzz_1e21_V_per_m2": 4.36, "asymmetry": 0.5, "Vzz_axis": "towards a neighbouring Hf", "isotope": "35Cl", "quadrupole_coupling_size_MHz": 8.62, "highest_NQR_line_MHz": 4.48}}}, "structure": {"cell": {"a": 6.282, "b": 7.313, "c": 6.172, "beta": 108.92}, "sites": [["Hf", "2e", 0, 0.1646, 0.25], ["Cl", "4g", 0.2292, 0.1094, 0.9966], ["Cl", "4g", 0.2557, 0.3661, 0.4829]], "relaxed_in": "r²SCAN+rVV10", "starting_structure": "a measured one from the Crystallography Open Database"}, "ground_state": {"method": "r²SCAN+rVV10", "program": "dft", "energy_above_hull_meV_per_atom": 0, "magnetic_order": "none"}, "notes_on_the_results": {"notes": ["By Löwdin's projections, Cl1's p orbital along the axis of Vzz holds 1.87 electrons, and the two across it 1.75 each on average; Cl2's p orbital along the axis of Vzz holds 1.72 electrons, and the two across it 1.81 each on average. These counts move charge from anions to cations, so they compare only between sites with like neighbours, and to about 0.03 electron. In our tests an imbalance of under 0.2 electron followed the gradient poorly."]}, "run_times": {"this_property": ["r²SCAN+rVV10 single point with electric field gradients (10 atoms, 144 k-points): 9 s on 16 vCPUs (AMD EPYC).", "r²SCAN+rVV10 single point (10 atoms, 144 k-points): 10 s on 16 vCPUs (AMD EPYC).", "Together these used 5.1 vCPU-minutes."]}}